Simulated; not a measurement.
{"formula": "Zr4Co2In4Sn", "space_group": "P2/m", "property": "surface energy and work function", "of": {"face": "(1 0 0)", "termination": "half a plane of Sn, with In at 0.31 Å beneath it as cut"}, "method": {"name": "r²SCAN on a slab", "program": "dft", "known_error": "In our r²SCAN tests on four faces of Fe and Ni, work functions were 0.25 to 1.0 eV too low, and Fe's mean surface energy matched measurement; other magnets' are untested."}, "notes": ["The slab was started in the crystal's magnetic order, and no other was tried at the face.", "The surface stress is rough: in our test on one face of a metal, it went from 0.8 to 1.9 N/m with the mesh and the thickness.", "The moments are sizes, for each element's outermost atoms, however deep those lie. Each is within a sphere whose radius is about 0.4 of its atom's shortest bond, so a change in that bond at the face changes the value by that alone.", "The cut leaves half of one plane on each side, and a face that ends in a whole plane can have very different values.", "The slab is bare and stoichiometric. A learned potential (PET-OMat) chose its cut and starting positions, from which r²SCAN relaxed it. A reconstruction may have been missed, and no other thickness was tried.", "The values leave out spin–orbit coupling.", "The remaining notes are on the crystal's structure and ground state.", "r²SCAN puts the magnetic metals Cr, Fe and Co too low in energy beside many of their compounds, so one that has been made can seem unstable, most of all where that element is among its competing phases.", "r²SCAN can give a metal moments that are too large, or that the real one lacks, and can choose the wrong order."], "values": {"surface_energy_J_per_m2": 1.18, "work_function_eV": 4.59, "tensile_surface_stress_averaged_over_directions_N_per_m": 1.8, "outer_atoms_move_out_from_slab_middle_A": {"Sn": 0.18}, "moment_within_spheres_of_topmost_atoms_μB": {"Co": 1.1}, "their_moment_within_spheres_in_the_crystal_μB": {"Co": 1.24}}, "structure": {"cell": {"a": 7.446, "b": 3.258, "c": 9.246, "beta": 95.11}, "sites": [["Zr", "2m", 0.2948, 0, 0.559], ["Zr", "2m", 0.3144, 0, 0.149], ["Co", "2n", 0.4259, 0.5, 0.3667], ["In", "2n", 0.042, 0.5, 0.3315], ["In", "2n", 0.3415, 0.5, 0.8522], ["Sn", "1b", 0, 0.5, 0]], "relaxed_in": "r²SCAN", "starting_structure": "a calculated one, made by putting other elements into a structure from the Materials Project or the Crystallography Open Database and relaxing it with the learned potential PET-OMat", "slab": {"atoms": 44, "thickness_A": 14.8, "surface_cell": {"a": 3.26, "b": 18.49, "gamma": 90.0}}}, "ground_state": {"method": "r²SCAN", "program": "dft", "energy_above_hull_meV_per_atom": 22, "magnetic_order": "antiferromagnetic"}, "notes_on_the_results": {"notes": ["The cut breaks 13.3 Zr–In (3.23 Å), 10.0 In–In (3.19 to 3.23 Å), 6.6 In–Sn (2.99 to 3.05 Å) and 6.6 Zr–Sn (3.08 Å) bonds per nm², for the two new faces together.", "Another cut of this face gives 1.18 J/m², as the mean of its two sides."]}, "run_times": {"this_property": ["The learned potential PET-OMat, first guess at the structure, which DFT may not use (22 atoms): 10 s on 4 vCPUs (AMD EPYC).", "The learned potential PET-OMat, screening and relaxations of candidate slabs, 3 runs (at most 96 atoms): from 55 s (1 face) to 3.1 min (12 faces) on 16 vCPUs, summing to 5.0 min.", "r²SCAN relaxation in a fixed cell, 7 runs (spin-polarised, cell with vacuum): from 92 s (22 atoms, 48 k-points, 5 steps) to 4.8 min (44 atoms, 36 k-points, 5 steps) on 16 vCPUs, summing to 19 min.", "r²SCAN single point, 9 runs (spin-polarised): from 81 s (22 atoms, 544 k-points) to 7.2 min (44 atoms, 68 k-points, cell with vacuum) on 16 vCPUs, summing to 30 min.", "Together these used 14 vCPU-hours.", "These runs were for 5 cuts of its faces together."]}}